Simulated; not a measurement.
{"formula": "RbCd(SCN)3", "space_group": "P2_1/c", "property": "orbital make-up of the electronic states", "method": {"name": "r²SCAN, with Löwdin's projections of the states", "program": "our DFT code", "known_error": "In our tests on 61 crystals, our DFT code and VASP agreed within 0.05 eV on a centre and 1 point on a share nine times in ten, but another choice of orbitals often changes a share by 10 to 60% of itself, and typically moves a centre by 0.1 eV, or by 0.3 for an early metal's d and 0.7 for a metal's p."}, "notes": ["Our DFT code projects the states on free atoms' orbitals, made orthogonal by Löwdin's method, and our own script averages over energy, so counts and shares are approximate.", "A shell's centre is the mean energy of the middle 80% of its filled states, over all its element's atoms, and its marks are the means around their 10% and 90% points. Its count includes its share of the bonds, so a formally empty shell has one too.", "What a shell has below the lowest energy that is counted, as in the 2s bands of N, O and F, is left out, so its count can be short.", "In our tests against measurement (in arXiv:1505.05245 and arXiv:2007.11150), r²SCAN put the d states of Zn and Cd 1.6 to 3.2 eV too high.", "Energies are from the valence-band top, and states are counted down to −12 eV, or −17 for Rb 4p and Cd 4d. A shell may have gaps between its marks, so its centre is a mean and needn't be a level. Weight in a distant band can pull a mark far out, and the centre too.", "The shares of the highest filled and the lowest empty state are means over any states that are degenerate with them. Those within 0.3 eV can differ, since a flatter band nearby can outweigh that state.", "These states are calculated without spin–orbit coupling, which would split Rb 4p.", "The remaining notes are on the crystal's structure and ground state.", "The gap in r²SCAN is typically 20 to 30% too narrow, by our tests."], "caution": "Some of these results are doubtful; see the notes after them.", "values": {"filled_shells": {"Rb 4p": {"electrons_per_atom": 6.0, "centre_eV": -9.6, "lower_mark_eV": -9.6, "upper_mark_eV": -9.6}, "Cd 4d": {"electrons_per_atom": 10.0, "centre_eV": -7.08, "lower_mark_eV": -7.8, "upper_mark_eV": -5.5}, "C 2p": {"electrons_per_atom": 2.1, "centre_eV": -3.83, "lower_mark_eV": -5.1, "upper_mark_eV": -3.2}, "N 2p": {"electrons_per_atom": 3.8, "centre_eV": -3.2, "lower_mark_eV": -6.0, "upper_mark_eV": -0.4}, "S 3p": {"electrons_per_atom": 4.4, "centre_eV": -1.99, "lower_mark_eV": -6.0, "upper_mark_eV": -0.2}}, "shares_within_0.3_eV_of_the_valence_band_top_percent": {"S 3p": 70, "N 2p": 26, "Cd 4d": 2, "the rest": 2}, "shares_within_0.3_eV_of_the_conduction_band_bottom_percent": {"C 2p": 24, "N 2p": 16, "S 3p": 8, "the rest": 52}, "shares_of_the_highest_filled_state_percent": {"S 3p": 73, "N 2p": 23, "Cd 4d": 3, "the rest": 1}, "shares_of_the_lowest_empty_state_percent": {"C 2p": 23, "N 2p": 14, "S 3p": 7, "the rest": 56}}, "structure": {"cell": {"a": 5.72, "b": 13.397, "c": 13.663, "beta": 111.79}, "sites": [["Rb", "4e", 0.0953, 0.2126, 0.2138], ["Cd", "2a", 0, 0, 0], ["Cd", "2d", 0.5, 0, 0.5], ["C", "4e", 0.0685, 0.5956, 0.0905], ["C", "4e", 0.356, 0.5536, 0.7437], ["C", "4e", 0.4914, 0.6278, 0.4918], ["N", "4e", 0.1058, 0.0567, 0.3999], ["N", "4e", 0.2651, 0.4973, 0.6742], ["N", "4e", 0.284, 0.5977, 0.46], ["S", "4e", 0.2233, 0.1729, 0.9666], ["S", "4e", 0.3063, 0.6541, 0.0785], ["S", "4e", 0.4823, 0.6313, 0.8413]], "relaxed_in": "r²SCAN", "starting_structure": "a measured one from the Crystallography Open Database"}, "ground_state": {"method": "r²SCAN", "program": "our DFT code", "energy_above_hull_meV_per_atom": 202, "magnetic_order": "none"}, "notes_on_the_results": {"notes": ["The highest energy at which Rb 4p holds most of the states is −9.54 eV, and the next band begins 1.55 eV above that.", "The rest of the states lies in shells that aren't named, such as most elements' outer s, or in no orbital, as between the atoms. At the conduction-band bottom it is so large that the named shells are a poor description. Most metals' empty p shells aren't projected on, so their neighbours' counts and shares take in part of that weight."]}, "run_times": {"this_property": ["Our DFT code, r²SCAN single point with density of states (44 atoms, 45 k-points, 250-point k-mesh for the density of states): 1.8 min on 16 vCPUs (AMD EPYC)."]}}